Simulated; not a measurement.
{"formula": "Mg2Mo3O8", "space_group": "P6_3mc", "property": "point defect", "of": {"defect": "N on O's site", "site": ["O", "2b", "1/3", "2/3", 0.8172]}, "method": {"name": "HSE06 supercell at one k-point, with the atoms held where r²SCAN left them after a search in PBEsol, and corrected for its size", "program": "VASP 6.6.1, with our DFT code for the band gap and the permittivities, and pydefect 0.10.1 for the correction"}, "notes": ["Only the nearest neighbours are listed, so longer bonds may be left out.", "The remaining notes are on the crystal's structure and ground state.", "A real form can lie above another if it is made at high pressure or temperature. DFT can also misrank two forms, as r²SCAN puts rutile above anatase, and hcp Co above bcc."], "caution": "Some of these results are doubtful; see the notes after them.", "values": {"host_band_gap_eV": 1.9, "stable_charges": [1, 0, -1], "transition_levels": [{"charges": "+1/0", "above_valence_band_eV": 0.72, "below_conduction_band_eV": 1.18}, {"charges": "0/-1", "above_valence_band_eV": 1.01, "below_conduction_band_eV": 0.89}]}, "structure": {"cell": {"a": 5.752, "c": 10.338}, "sites": [["Mg", "2b", "1/3", "2/3", 0], ["Mg", "2b", "1/3", "2/3", 0.3947], ["Mo", "6c", 0.1826, 0.8174, 0.6799], ["O", "2a", 0, 0, 0.0836], ["O", "2b", "1/3", "2/3", 0.8172], ["O", "6c", 0.1688, 0.8312, 0.2729], ["O", "6c", 0.4836, 0.5164, 0.5492]], "relaxed_in": "r²SCAN", "starting_structure": "a calculated one from the Materials Project"}, "ground_state": {"method": "r²SCAN", "program": "our DFT code", "energy_above_hull_meV_per_atom": 59, "magnetic_order": "none"}, "notes_on_the_results": {"notes": ["Charges from +1 to −1 were calculated, in a supercell of 78 atoms whose images lie 10.0 Å apart. There, at one mean-value k-point, away from Γ, VASP relaxed eleven defect structures with PBEsol, and then, with r²SCAN, the best at each charge that the defect held. A relaxation stops, often at its first step in the second functional, once it is predicted to gain under 4 meV more in the first or 8 meV in the second, and that gain is counted. One that runs out of steps may have up to 50 meV left. The size correction (after Kumagai and Oba) uses a static permittivity of 7 to 21 by axis. Of three sites it is on the one that is lowest at a charge of −1, by 0.44 and 0.80 eV in PBEsol. Its other charges were started only there, and on another site its levels may differ. Of the four sites that O has, only three were calculated.", "VASP then ran HSE06 on three of the defect's structures and on the perfect cell, with the atoms held. Those are the states that were stable in r²SCAN or might become so, and the hybrid hasn't tested any other charge. The valence-band top is the perfect cell's highest level, moved by r²SCAN's step from its k-point to the true top, and the gap of 1.9 eV is HSE06's by our DFT code.", "As the Fermi level rises through the gap, the defect's charge goes from +1 to 0, then −1. (+1/0) lies 0.72 eV above the valence-band top and 1.18 eV below the conduction-band bottom. (0/−1) lies 1.01 eV above the valence-band top and 0.89 eV below the conduction-band bottom.", "Counting from the valence-band top, the study from r²SCAN's energies, in the same gap, has (+1/0) at 0.77 eV; (0/−1) at 1.03 eV.", "At a charge of −1, it has 1 Mg at 1.92 Å and 3 Mo at 2.03 Å, where O had 1 Mg at 1.89 Å and 3 Mo at 2.07 Å. At a charge of 0, with one unpaired electron and 72% of the atoms' spin on two Mo, it has 1 Mg at 1.95 Å and 3 Mo at 1.99 to 2.11 Å, where O had 1 Mg at 1.89 Å and 3 Mo at 2.07 Å. At a charge of +1, it has 3 Mo at 1.96 to 2.21 Å and 1 Mg at 1.98 Å, where O had 1 Mg at 1.89 Å and 3 Mo at 2.07 Å, and lies 0.3 Å off the site.", "At a charge of −1, HSE06 leaves a force of 0.7 eV/Å, net of any in the perfect cell, on an atom, so that state might gain up to some tenths of an eV by relaxing.", "Not every starting structure settled in the search for a distortion that traps a hole at a charge of −1, so a lower state at a charge of 0 may have been missed.", "The remaining notes are on the crystal's structure and ground state.", "The crystal lies 59 meV per atom above another structure of this formula, one from our own calculations in space group P6_3mc too but with its atoms arranged differently.", "At its size, the gap in r²SCAN is typically 20 to 40% too narrow, by our tests, and can be under half the real one."], "on_the_method": {"known_error": "Only two deep acceptors' levels were checked, which were 0.06 and 0.13 eV deeper than measured."}}, "run_times": {"this_property": ["Our DFT code, r²SCAN single point (26 atoms, 48 k-points): 7 s on 4 vCPUs (AMD EPYC).", "Our DFT code, HSE06 single point with band energies (26 atoms, 75 k-points, bands at 2 k-points): 2.0 min on 16 vCPUs (AMD EPYC).", "Our DFT code, r²SCAN single point with band energies (26 atoms, 75 k-points, bands at 4 k-points): 11 s on 4 vCPUs (AMD EPYC).", "Our DFT code, r²SCAN DFPT Γ-point phonons, permittivity and Born charges with their ground state (26 atoms, 108 k-points, further k-points of its own for the field's response): 1.9 min on 16 vCPUs (AMD EPYC).", "pydefect, finite-size charge corrections, 19 runs: 2 to 5 s each on 4 vCPUs (AMD EPYC), summing to 55 s.", "Its runs, timed or not, include those on the perfect crystal, and the semilocal search for the defect's structures."]}}